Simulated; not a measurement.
{"formula": "Na2UF6", "space_group": "P-3", "property": "band gap", "method": {"name": "HSE06, without phonons or spin–orbit coupling", "program": "dft", "known_error": "We have no test on such magnets, and in our tests on four magnetic dioxides of actinides HSE06 missed the measured gap by 0.3 eV on average."}, "notes": ["HSE06's band edges were sought on its k-mesh, at points where the ground state's bands lie at or near their edges, and where its own levels pointed to a narrower gap. So a place that symmetry doesn't fix is usually taken from those bands, and is only rough.", "Spin–orbit coupling, which is left out, splits a partly filled f shell, and may change this gap markedly.", "Coordinates of k are in the reciprocal axes of the conventional cell.", "The remaining notes are on the crystal's structure and ground state.", "The ground state's moments on uranium are the spins alone, without the orbital moments that spin–orbit coupling brings. The real moments on uranium, and their order, may be quite different, or they may vanish.", "r²SCAN+U can choose the wrong magnetic order, or give one to a crystal that really has none."], "caution": "The crystal's structure or ground state is in some doubt; see the notes after the results.", "values": {"band_gap_eV": 3.71, "gap_type": "direct", "valence_top_at": "near k = (0.33, 0.32, 0.47)", "conduction_bottom_at": "near k = (0.33, 0.32, 0.47)", "least_direct_gap_eV": 3.71, "band_gap_with_spin_orbit_eV": null, "sizes_of_the_largest_moments_within_atomic_spheres_μB": {"U": 1.68}}, "structure": {"cell": {"a": 6.085, "c": 7.165}, "sites": [["Na", "1a", 0, 0, 0], ["Na", "1b", 0, 0, 0.5], ["Na", "2d", "1/3", "2/3", 0.1255], ["U", "2d", "1/3", "2/3", 0.6428], ["F", "6g", 0.0841, 0.3917, 0.393], ["F", "6g", 0.0925, 0.384, 0.8559]], "relaxed_in": "r²SCAN+U (U = 1 eV on uranium)", "starting_structure": "a measured one from the Crystallography Open Database"}, "ground_state": {"method": "r²SCAN+U", "program": "dft", "energy_above_hull_meV_per_atom": 0, "band_gap_eV": 2.09, "band_gap_with_spin_orbit_eV": 1.76, "magnetic_order": "antiferromagnetic", "kind_of_order_is_decided_in_this_method": false}, "notes_on_the_results": {"notes": ["The valence bands are as high at a point near k = (0.65, −0.33, 0.03), to within 0.01 eV.", "The conduction bands are as low at L, to within 0.01 eV.", "HSE06 with spin–orbit coupling isn't set up here for magnets. The change that the coupling makes in r²SCAN+U would leave a gap of 3.38 eV, but what it does to this partly filled shell there needn't hold in HSE06.", "The remaining notes are on the crystal's structure and ground state.", "The crystal's relaxation began in space group P3 with 18 atoms in the primitive cell, and ended within 0.03 Å of the higher symmetry of space group P-3.", "The magnetic order is undecided, since the lowest states are too close to rank with confidence.", "The gap depends on the order: in r²SCAN+U and on the same k-points, another state, with a net moment of 2.0 μB per formula unit, has a gap that is 0.14 eV narrower."]}, "run_times": {"this_property": ["HSE06 single point with band energies, 2 runs (18 atoms, 36 k-points, bands at 4 k-points, spin-polarised): 2.6 to 2.8 min each on 16 vCPUs (AMD EPYC).", "PBEsol+U single point, 2 runs (18 atoms, 12 k-points, spin-polarised): 8 to 9 s each on 4 vCPUs (AMD EPYC).", "PBEsol+U search for the lowest filling of the orbitals (18 atoms, 12 k-points, spin-polarised, light settings): 37 s on 4 vCPUs (AMD EPYC).", "Together these used 90 vCPU-minutes."]}}